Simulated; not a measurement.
{"formula": "La7Ni16", "space_group": "I-42m", "property": "optical response and colour of a metal", "method": {"name": "r²SCAN", "program": "dft", "known_error": "In our tests on 21 metals, its reflectance near 633 nm missed the measured one by 4 percentage points in the median, but by 19 to 28 in copper, TiN and AuAl₂, and in an earlier test by 38 in VN."}, "notes": ["The spectrum is that of independent particles, without local fields or spin–orbit coupling. The free electrons' damping isn't calculated, but taken as 0.1 eV. The transitions between bands are smeared by 0.1 eV, and their lifetimes, which would smooth peaks and dips, are left out.", "A reflectance is a flat surface's at normal incidence, and the colour is that of its mirror reflection in daylight. They and ε are means over polarisations. The film is free-standing and has that mean ε, and the sunlight is AM1.5G. The sphere is far smaller than the wavelength, and a value for a range is a mean over photon energy.", "r²SCAN misplaces the f levels of La, so the transitions from or to them are unreliable.", "The lowest plasmon is taken as the first energy at which ε₁ rises through zero with an ε₂ under 2, or under 5 if that zero is sharp. The strongest peak of energy loss can lie far higher. Over 8 eV ε₁ often grazes zero, so the plasmon can be many eV wide, and another zero could have counted. Its energy hasn't been tested against measurement."], "values": {"unscreened_plasma_energy_of_free_electrons_eV": 1.63, "polarisation_of_plasmon_and_onset": "none, as they are those of the mean ε", "lowest_plasmon_eV": 10.59, "interband_onset_eV": null, "reflectance_percent": {"450 nm": 54, "550 nm": 54, "633 nm": 54, "650 nm": 54}, "permittivity_at_633_nm": {"ε1": 3.4, "ε2": 24}, "interband_ε2": {"0.5 eV": 54, "0.75 eV": 47, "1 eV": 40, "1.25 eV": 38, "1.5 eV": 30, "2 eV": 23, "3 eV": 18, "5 eV": 8.7}, "colour_CIELAB": {"L*": 78, "a*": 1, "b*": 0, "C*": 1}, "sunlight_absorbed_by_an_opaque_piece_percent": 43, "daylight_through_a_10_nm_film_percent": 20, "width_of_hyperbolic_range_eV": 0.0, "absorption_of_a_small_sphere_in_water_um2_per_um3": {"400 to 700 nm": 12, "700 to 1350 nm": 4.1}, "mean_interband_ε2_from_800_to_2500_nm": 41}, "structure": {"cell": {"a": 7.272, "c": 14.36}, "sites": [["La", "2a", 0, 0, 0], ["La", "4d", 0, 0.5, 0.25], ["La", "8i", 0.1963, 0.1963, 0.3971], ["Ni", "8i", 0.1182, 0.1182, 0.1852], ["Ni", "8i", 0.1383, 0.1383, 0.6985], ["Ni", "16j", 0.1177, 0.3684, 0.0655]], "relaxed_in": "r²SCAN", "starting_structure": "a measured one from the Crystallography Open Database"}, "ground_state": {"method": "r²SCAN", "program": "dft", "energy_above_hull_meV_per_atom": 0, "magnetic_order": "none"}, "notes_on_the_results": {"notes": ["The mean ε₁ first rises through zero at 0.33 eV, but with an ε₂ of 84 that is too damped to count as a plasmon. The lowest zero that is sharp, or has little loss, is the plasmon at 10.59 eV.", "The mean ε₂ of the transitions between bands is already over 1 at 0.3 eV, the lowest energy that is looked at, so no onset is given. A clear window, in which it stays under 1 just above the plasmon, is looked for only where the plasmon lies under 5 eV.", "The absorption of a small sphere of it in water has no strong, clear peak between 0.5 and 5 eV, but rises to 59 μm² per μm³ by 5 eV. The sphere's plasmon needs ε₁ near −3.5 and a small ε₂."]}, "run_times": {"this_property": ["r²SCAN single point with independent-particle optics (23 atoms, 144 k-points, 277 empty bands): 2.2 h on 16 vCPUs (AMD EPYC)."]}}